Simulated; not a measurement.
{"title": "The resistivity that dilute V adds to MoSi2", "method": "Plane-wave PAW DFT in our DFT code, at 570 eV with a Fermi–Dirac smearing of 0.1 eV. In a small cell of 81 sites, r²SCAN relaxed each defect from one or more shaken starts with no symmetry, and the lowest end was searched for lower electronic and magnetic states in each functional but LAK, which is run without spin, and only where r²SCAN finds no moment. A moment that gains under 0.01 eV is dropped. That form, and up to two within 0.2 eV of it, were then relaxed with their symmetry held in a large cell of 225 sites at the crystal's own lattice, which chose between them. The resistivity is that of a lone defect in the infinite metal, to all orders in the large cell's self-consistent potential (on 4×4×4 k-points), and is averaged over its equivalent sites and orientations. One at.% is one defect for each 100 of the crystal's atoms. PBEsol, RPBE and LAK take the same structure, scaled to their own volume of the crystal. It's the cold, dilute limit, with no phonons, clusters or Kondo effect, and with no spin–orbit coupling unless that is named.", "our tests": "In our r²SCAN tests on about ten symmetric defects in six good metals, a denser mesh or a smearing of 0.04 eV changed the resistivity by at most 2%, and a cell of half the size by at most 4% (or 5% for one very weak scatterer). On 28 impurities' places, about twice as many fresh starts of the same kinds found nothing lower by more than about 0.01 eV, but other kinds of start often did. The functionals' spread is no bound on the error. Where H, B, C, N, O, F, P, S, Cl or Ar stands for a host atom, it was also searched from farther off that site. That found a lower form or pair at about one site in five, as their records say. Other guests had that search only in a few roomy hosts. About 600 of the searched sites also had a wider search in VASP, which led to a still lower form or pair at about 4% of them, so some of the rest probably have one too.", "lab check": "This method passed its lab check on elemental metals. The main method differed from the measured residual resistivities of 67 solutes and vacancies, in 12 elemental metals, by 30% on average, where our limit for passing is 35%. The 6 vacancies were off by a factor of 1.6 on average (5 too high), and the 12 solutes in cobalt by a factor of 1.6 on average (11 too low). The worst was a magnetic solute, too low by a factor of 4.9 in r²SCAN, but within a quarter in three other functionals. The main method differed from 6 less certain values, among them Ru's only two, by a factor of 2.3 on average. We found no measurement for Rh, Ir or a compound.", "host": {"formula": "MoSi2", "structure": "C11b", "space group": "I4/mmm (139)", "a, b and c in r²SCAN, Å": [3.202, 3.202, 7.819]}, "defects": [{"defect": "V on the Mo site", "the added resistivity in the dilute limit, in µΩ·cm per at.%, as a mean over directions": {"r²SCAN": 17.8, "PBEsol": 14.2, "RPBE": 15.6, "LAK": 22.7}, "the methods' range, as % of their mean": 48, "that resistivity along each axis, in r²SCAN": {"a": 21.9, "c": 9.5}, "that resistivity from the small cell, in r²SCAN": {"relaxed": 28.0, "with the host's atoms left on their sites": 32.1}, "the relaxed defect, in r²SCAN": {"nearest atoms' distances from it, Å (and those of their sites in the perfect crystal)": ["8 Si at 2.56 (2.60)", "2 Si at 2.58 (2.62)"], "largest move of a host atom, Å": 0.04, "swelling of the crystal at a fixed number of sites, Å³, from the stress": -2.5, "Bader charge, e": 0.84, "host atoms' median Bader charges, e": {"Mo": 0.15, "Si": -0.08}}, "search": {"starts": 1}, "doubts": ["Some of these results are doubtful; see the notes after them."], "notes_on_the_results": {"doubts": ["Defects add very much in this crystal, as they do in semimetals. The value is only the slope at vanishing concentration, with the pure, cold crystal's Fermi level. A whole at.% would shift and blur the bands, and may add far less, as it may at room temperature.", "The small cell's value is 57% higher, so the large one's may not have converged.", "In r²SCAN, PBEsol, RPBE and LAK the program warns that the defect's disturbance fills the supercell."]}}, {"defect": "V on the Si site", "the added resistivity in the dilute limit, in µΩ·cm per at.%, as a mean over directions": {"r²SCAN": 40.0, "PBEsol": 34.9, "RPBE": 36.4, "LAK": 46.2}, "the methods' range, as % of their mean": 29, "that resistivity along each axis, in r²SCAN": {"a": 44.8, "c": 30.6}, "that resistivity from the small cell, in r²SCAN": {"relaxed": 49.4, "with the host's atoms left on their sites": 54.2}, "the relaxed defect, in r²SCAN": {"nearest atoms' distances from it, Å (and those of their sites in the perfect crystal)": ["1 Si at 2.59 (2.57)", "4 Mo at 2.61 (2.60)", "1 Mo at 2.61 (2.63)", "4 Si at 2.65 (2.63)", "4 Si at 3.18 (3.20)"], "largest move of a host atom, Å": 0.02, "swelling of the crystal at a fixed number of sites, Å³, from the stress": 3.2, "Bader charge, e": 0.94, "host atoms' median Bader charges, e": {"Mo": 0.15, "Si": -0.08}}, "search": {"starts": 1}, "doubts": ["Some of these results are doubtful; see the notes after them."], "notes_on_the_results": {"doubts": ["Defects add very much in this crystal, as they do in semimetals. The value is only the slope at vanishing concentration, with the pure, cold crystal's Fermi level. A whole at.% would shift and blur the bands, and may add far less, as it may at room temperature.", "The small cell's value is 23% higher, so the large one's may not have converged.", "In r²SCAN, PBEsol, RPBE and LAK the program warns that the defect's disturbance fills the supercell."]}}], "where it sits": {"about": "Each place's energy over the lowest one's, in eV, with any host atom that it replaces returned to the crystal. Vibrations are left out, and this doesn't say how much dissolves. The energies depend on the host's chemical potentials, and are given at the two outer bounds, where one of its own point defects costs nothing. A compound that forms a second phase first can stop an eV or more short of either. A functional is left out if those defects lack it, or if in it they would form by themselves. A place that is lowest at both bounds is lowest at any composition, and otherwise these don't settle it.", "at the bound that is rich in Mo": {"on the Mo site": {"r²SCAN": 1.86, "PBEsol": 1.8, "RPBE": 1.73}, "on the Si site": {"r²SCAN": 0.0, "PBEsol": 0.0, "RPBE": 0.0}}, "at the bound that is rich in Si": {"on the Mo site": {"r²SCAN": 0.0, "PBEsol": 0.0, "RPBE": 0.0}, "on the Si site": {"r²SCAN": 6.99, "PBEsol": 6.82, "RPBE": 6.31}}, "halfway between those": {"on the Mo site": {"r²SCAN": 0.0, "PBEsol": 0.0, "RPBE": 0.0}, "on the Si site": {"r²SCAN": 2.57, "PBEsol": 2.51, "RPBE": 2.29}}}, "series": ["The resistivity of V in place of an atom in conductors for wiring (those whose own defects typically add over 60 µΩ·cm per at.%)", "The resistivity of foreign atoms on the Mo site of MoSi2", "The resistivity of foreign atoms on the Si site of MoSi2"], "structures, in r²SCAN": {"crystal": {"primitive vectors, Å": [[0.0, -3.2017, 0.0], [-3.2017, 0.0, 0.0], [1.6009, -1.6009, -3.9094]], "atoms, Å": ["Mo 0 0 0", "Si -1.6009 -1.6009 -1.288", "Si 0 -3.2017 -2.6215"], "supercell, in primitive vectors": [[0, 5, 0], [-5, 0, 0], [-4, 4, 3]]}, "V on the Mo site": {"place in the crystal, Å": [0.0, 0.0, 0.0], "nearest atoms, from there": ["V 0 0 0", "Si 1.573 1.573 1.272", "Si -1.573 1.573 1.272", "Si 1.573 -1.573 1.272", "Si -1.573 -1.573 1.272", "Si -1.573 1.573 -1.272", "Si 1.573 1.573 -1.272", "Si -1.573 -1.573 -1.272", "Si 1.573 -1.573 -1.272", "Si 0 0 2.583", "Si 0 0 -2.583", "Mo 0 -3.211 0", "Mo 0 3.211 0", "Mo -3.211 0 0", "Mo 3.211 0 0", "Si 0 3.202 2.617", "Si -3.202 0 2.617", "Si 3.202 0 2.617", "Si 0 -3.202 2.617", "Si 0 3.202 -2.617", "Si -3.202 0 -2.617", "Si 3.202 0 -2.617", "Si 0 -3.202 -2.617"]}, "V on the Si site": {"place in the crystal, Å": [-1.601, -1.601, -1.288], "nearest atoms, from there": ["V 0 0 0.006", "Si 0 0 2.592", "Mo 0 0 -2.602", "Mo 1.602 -1.602 1.299", "Mo -1.602 -1.602 1.299", "Mo 1.602 1.602 1.299", "Mo -1.602 1.602 1.299", "Si 1.612 1.612 -1.346", "Si -1.612 1.612 -1.346", "Si 1.612 -1.612 -1.346", "Si -1.612 -1.612 -1.346", "Si 0 -3.182 -0.011", "Si 0 3.182 -0.011", "Si -3.182 0 -0.011", "Si 3.182 0 -0.011", "Si 0 3.214 2.589", "Si 3.214 0 2.589", "Si -3.214 0 2.589", "Si 0 -3.214 2.589", "Mo 0 3.213 -2.633", "Mo -3.213 0 -2.633", "Mo 3.213 0 -2.633", "Mo 0 -3.213 -2.633"]}}, "run_times": ["r²SCAN relaxation of the perfect crystal in our DFT code (3 atoms): 12 s on 8 vCPUs (AMD EPYC).", "r²SCAN relaxations from several starts, without symmetry, in our DFT code, 2 runs (81 atoms): 571 to 1,276 s each on 16 vCPUs (Intel Xeon, Intel Xeon 6975P-C).", "r²SCAN search for lower electronic states in our DFT code, 2 runs (81 atoms): 446 to 1,271 s each on 16 vCPUs (AMD EPYC, Intel Xeon 6975P-C).", "PBEsol stresses of the perfect crystal, for its volume, in our DFT code (3 atoms): 15 s on 8 vCPUs (AMD EPYC).", "PBEsol search for lower electronic states in our DFT code, 2 runs (81 atoms): 102 to 132 s each on 16 vCPUs (AMD EPYC, AMD EPYC 9R45).", "RPBE stresses of the perfect crystal, for its volume, in our DFT code (3 atoms): 17 s on 8 vCPUs (AMD EPYC).", "RPBE search for lower electronic states in our DFT code, 2 runs (81 atoms): 179 to 261 s each on 16 vCPUs (AMD EPYC, Intel Xeon).", "r²SCAN relaxation in our DFT code, 2 runs (225 atoms): 221 to 275 s each on 16 vCPUs (AMD EPYC 9755, Intel Xeon).", "r²SCAN residual resistivity in our DFT code, 5 runs (81 to 225 atoms): 65 to 748 s each on 16 vCPUs (AMD EPYC, AMD EPYC 9755, Intel Xeon).", "PBEsol residual resistivity in our DFT code (225 atoms): 497 s on 16 vCPUs (Intel Xeon Platinum 8488C).", "RPBE residual resistivity in our DFT code (225 atoms): 603 s on 16 vCPUs (Intel Xeon).", "LAK stresses of the perfect crystal, for its volume, in our DFT code (3 atoms): 19 s on 8 vCPUs (AMD EPYC).", "LAK residual resistivity in our DFT code (225 atoms): 609 s on 16 vCPUs (Intel Xeon 6975P-C).", "r²SCAN single point on the perfect supercell in our DFT code, 2 runs (81 to 225 atoms): 13 to 53 s each on 16 vCPUs (AMD EPYC).", "PBEsol single point on the perfect supercell in our DFT code (225 atoms): 41 s on 16 vCPUs (AMD EPYC).", "RPBE single point on the perfect supercell in our DFT code (225 atoms): 43 s on 16 vCPUs (AMD EPYC).", "r²SCAN stresses of the perfect crystal, for its volume, in our DFT code (3 atoms): 15 s on 8 vCPUs (AMD EPYC).", "r²SCAN residual resistivity in our DFT code, in which at least one calculation stopped for want of memory: 447 s on 16 vCPUs (AMD EPYC).", "r²SCAN residual resistivity in our DFT code (225 atoms): 33 s on one H100.", "PBEsol residual resistivity in our DFT code, in which at least one calculation stopped for want of memory: 933 s on 16 vCPUs (Intel Xeon).", "PBEsol residual resistivity in our DFT code (225 atoms): 31 s on one H100.", "RPBE residual resistivity in our DFT code, in which at least one calculation stopped for want of memory: 187 s on 16 vCPUs (AMD EPYC).", "RPBE residual resistivity in our DFT code (225 atoms): 25 s on one H100.", "LAK residual resistivity in our DFT code, in which at least one calculation stopped for want of memory: 358 s on 16 vCPUs (Intel Xeon 6975P-C).", "LAK residual resistivity in our DFT code (225 atoms): 30 s on one H100."]}